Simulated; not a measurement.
{"subject": "A step of wet etching: the Ge–H bond of GeH(GeH₃)₂–H, attacked in water by HF, with 6 further water molecules", "context": "The cluster is a free molecule that stands for one site of germanium, with no lattice to hold it. The etchant is met in dilute HF. Clusters and etchants are crossed systematically, so this needn't be a workable etch, and one step's rate isn't a film's etch rate.", "cluster_smiles": "[GeH3][GeH:1]([GeH3])[H:2]", "etchant_smiles": "[FH:3]", "numbered_atoms": "1 is the centre, 2 leaves it, and 3 or an atom like it attacks. Protons on N, O, S and halogens are free to move, so the names are of the starting forms.", "total_charge": 0, "method": {"search": "A learned potential (OrbMol-v2), with a correction for the solvent that we fitted to DFT, searched at random for the complexes, intermediates and saddles, with protons passing directly or by way of the other molecules. It kept only paths on which the named etchant breaks the named bond, though a water may bind the centre too, and which leave the cluster's other bonds whole. So an attack by another of the molecules, on another bond or on a capping group may be faster. Most of that search ran on a quicker network that we taught to copy the potential, which then refined the lowest. All structures are closed shells, so no path by way of radicals, or of the solid's own electrons and holes, was searched.", "structures_and_vibrations": "B3LYP-D4 in PySCF, in a C-PCM continuum of water with SMD's radii (but at least 2 Å for metals), then converged the lowest candidates, followed each saddle downhill to both its ends by relaxations in short steps, and gave the vibrations, by differences of its forces. Its basis is def2-SVP on H to F, and def2-TZVP on heavier atoms without the main groups' f functions, with diffuse functions on N, chalcogens and halogens. Every structure, vibration and energy here is from DFT or beyond. ", "energies": "Final energies are single points by PySCF, in the def2-TZVPD basis with density fitting, in SMD's continuum of water at 25 °C, with SMD18's radii for Br and I and at least 2 Å for each metal. Elements past Kr have def2's scalar-relativistic core potentials, and there is no other relativity, no spin–orbit coupling and no counterpoise correction. The second continuum is C-PCM, with 1.2 times the van der Waals radii (1.32 Å for H, and at least 2.4 Å for metals) and no surface tensions. The values in a vacuum are on the same structures. There most ions with two or more negative charges don't bind their last electrons, which only the basis holds in. CCSD(T) is a composite estimate of its basis limit in a vacuum, with ωB97M-V's solvation energy added: Hartree–Fock in quadruple zeta, MP2's correlation extrapolated from triple and quadruple zeta (both by PySCF), and Psi4's DLPNO-CCSD(T) less its local MP2 in triple zeta, with its normal cut-offs, but for a tight one on pairs and looser ones on triples. The bases are jun-cc-pV(n+d)Z for H, B to F and Al to Cl, cc-pwCVnZ for the d block, and aug-cc-pwCVnZ less its highest diffuse shell for the heavier p block, with core potentials from Cu on. The d block's outer cores and the heavier p block's d shells are correlated, and other cores are frozen. On 14 small reactions of ours, the local approximation was 0.014 eV (0.6% of their mean size) from canonical CCSD(T) on average, and at most 0.04 eV (3%), and bound every complex a little too weakly.", "charges_and_bond_orders": "Charges, Wiberg's bond orders (both in intrinsic atomic orbitals) and frontier levels are ωB97M-V's in SMD. Atoms are numbered by their lines in that point's own structure, and angles are in degrees.", "free_energies": "A free energy adds to each method's energy the zero-point and thermal terms of a rigid rotor and harmonic oscillator, with Grimme's free-rotor entropy for soft modes, at 1 mol/L. Each state is the lowest arrangement that was found for it, with no symmetry number or entropy of conformers, so values are for one bond. Changes of conformer and of hydrogen bonds, the moves of protons away from an intermediate's centre or within the reactants' and products' complexes, and a metal's uptake of water are all taken to be fast.", "barriers_and_rates": "The barrier is the largest rise in free energy along the path, from the separate reactants, their complex, or any intermediate that is reached before that rise's top. B3LYP-D4, with estimated thermal terms, judges which minima off the path are so reached. But where such a minimum seemed deep enough to raise the barrier, and its way in lay within about 30 kJ/mol of that top, ωB97M-V at 25 °C settles it for all methods. Every method's barrier is along the path that is lowest by ωB97M-V, which needn't be its own lowest. Rates are Eyring's, with no tunnelling or recrossing. The continuum is that of pure water at 25 °C at every temperature, which is a rough stand-in for a hot or concentrated bath, and its own entropy is counted in the energy. Bringing molecules together costs a gas's entropy here, so a barrier from the separate reactants probably grows too fast with temperature, by roughly 15 kJ/mol in 100 K, and these rates give no reliable activation energy."}, "known_errors": "These calculations missed their check against measurements, in every method. On 31 measured rates of molecules in water, ωB97M-V's barriers are 13 kJ/mol (17%) off on average, which is over a hundredfold in rate. It orders 49 of 53 clearly different pairs of molecules' rates rightly, but its differences are about as far off as the measured ones are large. Against 19 etch rates of Si, Ge and their compounds, each taken as one site's barrier, it's 27 kJ/mol (30%) off, and orders only 16 of 21 clear pairs rightly, so it doesn't predict selectivities. Its 22 activation energies are 30 kJ/mol (51%) too low on average. No molecule tested an oxidation, fluoride's attack on Si, or any bond of Si or Ge but Si–O, and nothing tested HfO₂, ZrO₂, a low-k film or any III–V compound but AlN. For bonds of Ge, ωB97M-V rightly makes SiGe slower than Si in TMAH, but with a barrier 40 kJ/mol (46%) too high. That of Ge in H₂O₂ is 57 (83%) too high, which wrongly makes it slower than Si there, though it really etches far faster. In our own tests, three new searches in place of the one, with an earlier and less thorough way of following them up, moved 102 barriers by 4 kJ/mol (6%) on average, 13 of them by over 10, and by at most 26. Converging and vibrating the structures again in a triple-zeta basis on every atom moved 21 smaller cases' barriers by 1.2 kJ/mol (1.4%) on average, and by at most 4. The forces leave out the grid's response. Adding it, on a finer grid, moved 34 structures' free energies by 0.3 kJ/mol on average (0.4% of a typical barrier), and by at most 3.", "separate_reactants": {"about": "The zero of every level is the cluster alone at 1 mol/L, and the etchant together with its waters at 1 mol/L, each in the continuum.", "cluster": {"centre": "Ge2", "centre's_charge": 0.15, "centre's_neighbours": [{"atoms": "Ge2–H7", "group": "H, which leaves", "length_ang": 1.546, "bond_order": 0.97, "charge": -0.08}, {"atoms": "Ge2–Ge1", "group": "GeH₃", "length_ang": 2.437, "bond_order": 0.99, "charge": 0.28, "angle_from_the_leaving_atom": 110}, {"atoms": "Ge2–Ge3", "group": "GeH₃", "length_ang": 2.437, "bond_order": 0.99, "charge": 0.28, "angle_from_the_leaving_atom": 110}, {"atoms": "Ge2–H8", "group": "H", "length_ang": 1.546, "bond_order": 0.97, "charge": -0.08, "angle_from_the_leaving_atom": 107}], "highest_filled_eV": -9.348, "lowest_empty_eV": 1.337}, "etchant_with_its_waters": {"molecules": "HF + 6 H₂O", "highest_filled_eV": -11.589}}, "mechanism": "direct: no adduct of the new group was found to lie on the path", "lowest_path_found": [{"point": "the reactants' complex", "molecules": "Ge₃H₈ + HF + 6 H₂O", "free_energy_at_25_C_kJ_per_mol": {"ωB97M-V": 29.1, "PBE0-D3(BJ)": 28.3, "r²SCAN-D4": 29.3, "LC-ωPBE-D3(BJ)": 27.6, "ωB97M-V in C-PCM": 45.9}, "energy_without_thermal_terms_by_ωB97M-V_kJ_per_mol": -25.7, "centre": "Ge2", "centre's_charge": 0.14, "centre's_neighbours": [{"atoms": "Ge2–H4", "group": "H, which leaves", "length_ang": 1.543, "bond_order": 0.96, "charge": -0.08}, {"atoms": "Ge2–Ge1", "group": "GeH₃", "length_ang": 2.437, "bond_order": 0.99, "charge": 0.27, "angle_from_the_leaving_atom": 110}, {"atoms": "Ge2–Ge3", "group": "GeH₃", "length_ang": 2.436, "bond_order": 1.0, "charge": 0.27, "angle_from_the_leaving_atom": 110}, {"atoms": "Ge2–H15", "group": "H", "length_ang": 1.547, "bond_order": 0.97, "charge": -0.07, "angle_from_the_leaving_atom": 107}]}, {"point": "saddle 1", "what": "Between the two ends of its descents, Ge2–F5 forms, Ge2–H4 breaks and H30 moves from O11 to H4.", "unstable_mode_per_cm": "1091i", "that_mode_mostly_changes": ["O11–H30", "H4–H30"], "free_energy_at_25_C_kJ_per_mol": {"ωB97M-V": 136.9, "PBE0-D3(BJ)": 134.3, "r²SCAN-D4": 122.9, "LC-ωPBE-D3(BJ)": 141.2, "ωB97M-V in C-PCM": 152.3}, "energy_without_thermal_terms_by_ωB97M-V_kJ_per_mol": 83.1, "centre": "Ge2", "centre's_charge": 0.42, "centre's_neighbours": [{"atoms": "Ge2–H4", "group": "H, which leaves", "length_ang": 1.873, "bond_order": 0.41, "charge": -0.24}, {"atoms": "Ge2–Ge1", "group": "GeH₃", "length_ang": 2.437, "bond_order": 0.97, "charge": 0.28, "angle_from_the_leaving_atom": 89}, {"atoms": "Ge2–Ge3", "group": "GeH₃", "length_ang": 2.441, "bond_order": 0.97, "charge": 0.27, "angle_from_the_leaving_atom": 91}, {"atoms": "Ge2–F5", "group": "F", "length_ang": 2.042, "bond_order": 0.31, "charge": -0.67, "hydrogen_bonds_accepted": 1, "angle_from_the_leaving_atom": 176}, {"atoms": "Ge2–H15", "group": "H", "length_ang": 1.543, "bond_order": 0.94, "charge": -0.08, "angle_from_the_leaving_atom": 86}], "other_changing_bonds": [{"atoms": "H4–H30", "length_ang": 1.029, "bond_order": 0.38}, {"atoms": "O11–H30", "length_ang": 1.212, "bond_order": 0.43}]}, {"point": "the products' complex", "molecules": "Ge₃H₇F + H₂ + 6 H₂O", "free_energy_at_25_C_kJ_per_mol": {"ωB97M-V": 21.0, "PBE0-D3(BJ)": 37.4, "r²SCAN-D4": 28.0, "LC-ωPBE-D3(BJ)": 32.8, "ωB97M-V in C-PCM": 43.6}, "energy_without_thermal_terms_by_ωB97M-V_kJ_per_mol": -19.6, "centre": "Ge2", "centre's_charge": 0.58, "centre's_neighbours": [{"atoms": "Ge2–H4", "group": "H₂, which leaves", "length_ang": 3.1, "bond_order": 0, "charge": 0.01}, {"atoms": "Ge2–Ge1", "group": "GeH₃", "length_ang": 2.444, "bond_order": 0.97, "charge": 0.29}, {"atoms": "Ge2–Ge3", "group": "GeH₃", "length_ang": 2.441, "bond_order": 0.97, "charge": 0.3}, {"atoms": "Ge2–F5", "group": "F", "length_ang": 1.859, "bond_order": 0.54, "charge": -0.57, "hydrogen_bonds_accepted": 2}, {"atoms": "Ge2–H15", "group": "H", "length_ang": 1.54, "bond_order": 0.94, "charge": -0.08}]}], "barrier": {"at_25_C_kJ_per_mol": {"ωB97M-V": 136.9, "PBE0-D3(BJ)": 134.3, "r²SCAN-D4": 122.9, "LC-ωPBE-D3(BJ)": 141.2, "ωB97M-V in C-PCM": 152.3}, "range_over_the_methods_kJ_per_mol": 29.4, "that_range_as_percent_of_ωB97M-V's_barrier": 21, "by_ωB97M-V_it_runs": "from the separate reactants to saddle 1", "its_parts_by_ωB97M-V_kJ_per_mol": {"energy_in_a_vacuum": 99.7, "the_continuum": -16.6, "zero_point_energy": -1.0, "thermal_enthalpy": 1.5, "minus_T_times_entropy": 53.3}, "the_same_rise_by_the_structures'_B3LYP-D4_kJ_per_mol": 141.4}, "rates": [{"celsius": 25, "barrier_by_ωB97M-V_kJ_per_mol": 136.9, "log10_of_the_rate_per_second_with_1_mol_per_L_of_etchant": {"ωB97M-V": -11.2, "PBE0-D3(BJ)": -10.7, "r²SCAN-D4": -8.7, "LC-ωPBE-D3(BJ)": -12.0, "ωB97M-V in C-PCM": -13.9}, "log10_of_the_dilute_rate_constant_from_the_separate_reactants_by_ωB97M-V_L_per_mol_s": -11.2}, {"celsius": 80, "barrier_by_ωB97M-V_kJ_per_mol": 147.0, "log10_of_the_rate_per_second_with_1_mol_per_L_of_etchant": {"ωB97M-V": -8.9, "PBE0-D3(BJ)": -8.5, "r²SCAN-D4": -6.8, "LC-ωPBE-D3(BJ)": -9.5, "ωB97M-V in C-PCM": -11.2}}], "net_reaction": {"about": "That bond's reaction with the neutral reagent, between separate molecules in the continuum with no explicit water, each at 1 mol/L but for water, which is pure. Against eight measured equilibria, ωB97M-V's net reactions are 28 kJ/mol (109%) too favourable for the four in which HF replaces a borate's OH, and 6 (47%) off on average for the rest. Against the NBS tables (Wagman et al., J. Phys. Chem. Ref. Data 11, Suppl. 2, 1982), ωB97M-V in SMD hydrates a lone HF 14 kJ/mol (43%) too weakly, and a water 4 kJ/mol (16%) too strongly, which by itself makes the side with HF too high.", "smiles": "F + [GeH3][GeH2][GeH3] >> [F][GeH]([GeH3])[GeH3] + [H][H]", "free_energy_at_25_C_kJ_per_mol": {"ωB97M-V": -27.2, "PBE0-D3(BJ)": -18.7, "r²SCAN-D4": -31.8, "LC-ωPBE-D3(BJ)": -21.8, "CCSD(T)": -19.0, "ωB97M-V in C-PCM": -24.4}, "energy_without_thermal_terms_by_ωB97M-V_kJ_per_mol": -21.5}, "starts_in_the_search": 9933, "series": ["Ge–H, with H or GeH₃ on the centre, in which what changes is the number of GeH₃ groups on the centre", "MH–H with two M′H₃ groups, in which what changes is the elements M and M′", "GeH(GeH₃)₂–H with each etchant"], "structures_ang": {"the separate cluster": ["Ge 0.078 -1.775 1.013", "Ge -0.942 0.286 0.205", "Ge 0.616 1.564 -1.163", "H 1.325 -1.458 1.865", "H -0.905 -2.591 1.881", "H 0.518 -2.656 -0.175", "H -2.202 -0.053 -0.624", "H -1.400 1.145 1.406", "H -0.028 2.865 -1.689", "H 1.074 0.728 -2.376", "H 1.867 1.945 -0.344"], "the reactants' complex": ["Ge -3.176 -1.816 0.650", "Ge -1.641 -1.016 2.366", "Ge -1.996 1.358 2.779", "H -0.182 -1.278 1.938", "F 2.543 -2.217 -0.636", "O 0.616 2.064 -2.772", "O -0.023 -2.006 -1.421", "O 3.283 -0.009 -0.248", "O -0.536 0.574 -0.791", "O 1.319 1.206 1.106", "O 3.219 1.278 -2.589", "H -3.311 -0.776 -0.481", "H -4.579 -2.056 1.248", "H -2.685 -3.140 0.025", "H -1.881 -1.805 3.675", "H -2.014 2.144 1.453", "H -0.895 1.956 3.682", "H -3.356 1.573 3.478", "H 2.889 -1.197 -0.460", "H 0.126 1.534 -2.095", "H 0.213 1.826 -3.620", "H -0.562 -2.648 -0.934", "H 0.901 -2.154 -1.112", "H 3.293 0.485 -1.119", "H 2.588 0.449 0.308", "H -1.466 0.676 -0.539", "H -0.416 -0.391 -0.998", "H 0.579 0.995 0.482", "H 1.101 0.716 1.914", "H 3.764 2.080 -2.595", "H 2.284 1.596 -2.692"], "saddle 1": ["Ge -2.093 -0.272 -2.140", "Ge 0.319 -0.617 -2.190", "Ge 1.964 0.134 -0.551", "H 0.082 -2.228 -1.264", "F 0.585 1.061 -3.322", "O 0.232 3.097 -1.707", "O 1.647 -2.425 2.392", "O -1.268 0.108 1.815", "O -1.456 2.323 0.294", "O 0.864 -0.091 3.578", "O -0.524 -2.273 0.893", "H -2.688 -0.640 -0.768", "H -2.468 1.185 -2.475", "H -2.741 -1.191 -3.201", "H 0.865 -1.479 -3.348", "H 1.300 0.761 0.685", "H 2.824 -1.062 -0.089", "H 2.898 1.184 -1.189", "H 2.409 -2.247 1.817", "H 0.385 2.355 -2.350", "H 1.111 3.304 -1.354", "H 1.472 0.648 3.427", "H 1.483 -1.570 2.868", "H -2.134 0.076 2.250", "H 0.322 -2.403 1.427", "H -0.818 2.562 -0.427", "H -2.321 2.305 -0.143", "H 0.103 0.078 2.972", "H -1.300 0.902 1.215", "H -0.198 -2.226 -0.273", "H -0.855 -1.361 1.156"], "the products' complex": ["Ge 1.282 3.031 0.300", "Ge -0.121 1.192 1.091", "Ge -1.365 1.424 3.179", "H 2.525 0.833 2.665", "F -1.487 1.147 -0.169", "O -0.310 0.858 -2.737", "O -2.556 -1.427 -0.525", "O -1.171 -1.809 -2.908", "O 2.076 -0.196 -1.815", "O 0.981 -2.683 -1.310", "O -0.654 -2.829 0.874", "H 2.624 2.475 -0.211", "H 0.545 3.748 -0.845", "H 1.539 4.019 1.452", "H 0.501 -0.200 0.881", "H -2.309 0.219 3.347", "H -0.381 1.483 4.359", "H -2.188 2.724 3.127", "H -2.160 -1.605 -1.413", "H -0.795 1.069 -1.918", "H 0.576 0.561 -2.416", "H -1.388 -2.315 0.448", "H -2.311 -0.499 -0.350", "H -0.914 -0.860 -2.975", "H -0.397 -2.224 -2.469", "H 1.752 -1.091 -1.556", "H 2.306 0.243 -0.981", "H 0.467 -2.793 -0.468", "H 1.515 -3.486 -1.406", "H -0.314 -2.242 1.566", "H 2.133 1.233 3.181"]}, "run_times": ["search by a learned potential (OrbMol-v2) plus a model of solvation (31 atoms): 1,010 s on 32 vCPUs (AMD EPYC).", "convergence of saddles, with the descents to their ends, by B3LYP-D4 in C-PCM water, in PySCF (31 atoms): 1,373 s on 16 vCPUs (Intel Xeon).", "relaxation of the lowest candidates by B3LYP-D4 in C-PCM water, in PySCF, 2 runs (31 atoms): 667 to 973 s each on 16 vCPUs (AMD EPYC, Intel Xeon).", "vibrations by B3LYP-D4 in C-PCM water, in PySCF, 3 runs (31 atoms): 876 to 1,283 s each on 32 vCPUs (AMD EPYC).", "search by a learned potential (OrbMol-v2) plus a model of solvation, 3 runs (11 to 20 atoms): 69 to 680 s each on 16 vCPUs (AMD EPYC, Intel Xeon).", "relaxation of the lowest candidates by B3LYP-D4 in C-PCM water, in PySCF, 5 runs (2 to 20 atoms): 12 to 271 s each on 4 vCPUs (AMD EPYC, Intel Xeon).", "vibrations by B3LYP-D4 in C-PCM water, in PySCF, 4 runs (2 to 11 atoms): 4 to 311 s each on 4 vCPUs (AMD EPYC).", "vibrations by B3LYP-D4 in C-PCM water, in PySCF (20 atoms): 299 s on 16 vCPUs (Intel Xeon).", "search by a learned potential (OrbMol-v2) plus a model of solvation, 2 runs (2 atoms): 11 to 13 s each on 4 vCPUs (AMD EPYC).", "def2-TZVPD single points in PySCF, in four functionals in SMD water, and in ωB97M-V also in C-PCM and a vacuum, 3 runs (31 atoms): 613 to 1,066 s each on 8 vCPUs (AMD EPYC).", "def2-TZVPD single points in PySCF, in four functionals in SMD water, and in ωB97M-V also in C-PCM and a vacuum, 5 runs (2 to 20 atoms): 5 to 288 s each on 4 vCPUs (AMD EPYC, Intel Xeon)."]}